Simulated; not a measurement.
{"formula": "Sc3CuO", "space_group": "P4/mbm", "property": "surface energy and work function", "of": {"face": "(1 1 0)", "terminations": ["Sc, with Sc2O2 at 0.44 Å beneath it as cut", "Sc2Cu2, with Sc at 1.69 Å beneath it as cut"]}, "method": {"name": "r²SCAN on a slab", "program": "dft", "known_error": "In our r²SCAN tests, work functions were 0.2 eV too low on average and up to 0.7 (37 faces of 16 crystals), and five elements' mean surface energies within 21% of measurement; compounds' are untested."}, "notes": ["The surface stress is rough: in our test on one face of a metal, it went from 0.8 to 1.9 N/m with the mesh and the thickness.", "The cut breaks 24.0 Sc–Sc (3.08 to 3.39 Å), 21.3 Sc–Cu (2.78 to 3.39 Å) and 5.3 Sc–O (2.18 Å) bonds per nm², for the two new faces together.", "The slab's two sides differ, so its energy and stress are their means, and any pair of numbers is in the order of the terminations.", "The slab is bare and stoichiometric. A learned potential (PET-OMat) chose its cut and starting positions, from which r²SCAN relaxed it, with its middle held. A reconstruction may have been missed, and no other thickness was tried.", "The remaining notes are on the crystal's structure and ground state.", "r²SCAN binds monovalent Cu in oxides too weakly against divalent Cu and the metal, by about 0.1 eV for each Cu atom in our test against measurement. So it makes Cu₂O unstable against CuO and Cu, though the real one is stable."], "caution": "The crystal's structure or ground state is in some doubt; see the notes after the results.", "structure": {"cell": {"a": 6.039, "c": 4.4}, "sites": [["Sc", "2a", 0, 0, 0], ["Sc", "4h", 0.1982, 0.6982, 0.5], ["Cu", "2d", 0, 0.5, 0], ["O", "2b", 0, 0, 0.5]], "relaxed_in": "r²SCAN", "starting_structure": "a calculated one from the Alexandria database", "slab": {"atoms": 30, "thickness_A": 12.8, "surface_cell": {"a": 4.4, "b": 8.54, "gamma": 90.0}}}, "values": {"mean_surface_energy_J_per_m2": 1.35, "work_function_eV": [3.05, 3.1], "mean_tensile_surface_stress_averaged_over_directions_N_per_m": 1.4, "outer_atoms_move_out_from_slab_middle_A": [{"Sc": 0.01}, {"Sc": 0.04, "Cu": {"least": -0.52, "greatest": -0.29}}]}, "ground_state": {"method": "r²SCAN", "program": "dft", "energy_above_hull_meV_per_atom": 77, "magnetic_order": "none"}, "notes_on_the_results": {"notes": ["The remaining notes are on the crystal's structure and ground state.", "The crystal lies 77 meV per atom above another structure of this formula, one from our own calculations in space group R-3c."]}, "run_times": {"this_property": ["The learned potential PET-OMat, first guess at the structure, which DFT may not use (10 atoms): 7 s on 4 vCPUs (AMD EPYC).", "The learned potential PET-OMat, screening and relaxations of candidate slabs, 3 runs (at most 112 atoms): from 71 s (1 face) to 4.2 min (12 faces) on 16 vCPUs, summing to 8.1 min.", "r²SCAN relaxation in a fixed cell, 3 runs (30 atoms, cell with vacuum): from 52 s (54 k-points, 5 steps) to 73 s (45 k-points, 5 steps) on 16 vCPUs (Intel Xeon), summing to 3.3 min.", "r²SCAN single point, 6 runs: from 13 s (10 atoms, 1,456 k-points) to 83 s (30 atoms, 72 k-points, cell with vacuum) on 16 vCPUs, summing to 4.0 min.", "Together these used 4.1 vCPU-hours.", "These runs were for 3 cuts of its faces together."]}}